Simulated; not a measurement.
{"formula": "FeV2O6", "space_group": "P4_2nm", "property": "magnetic ordering temperature, exchange couplings and magnons", "method": {"name": "r²SCAN linear response, with a classical Monte Carlo", "program": "The DFT code and UppASD 6.0.2"}, "notes": ["The spins are turned slightly, with all the electrons free to relax, and the energy is mapped on E = −Σ J e·e over pairs of unit vectors, so a positive J favours parallel spins.", "The magnons are from linear spin-wave theory without anisotropy.", "The response leaves out the U with which the crystal was relaxed.", "The Curie–Weiss temperature is much rougher than an ordering temperature, and can have the wrong sign where couplings compete.", "A coupling's neighbours are the number of such pairs that an atom of its first site has, on average.", "An element's sites are numbered as they come in the structure.", "The remaining notes are on the crystal's structure and ground state.", "In our tests on oxides, the gap in r²SCAN with a U missed measured ones by 0.5 eV on average, and was about as often too wide as too narrow.", "r²SCAN+U can choose the wrong magnetic order, or give one to a crystal that really has none.", "With a U, an order of the d orbitals can distort a crystal far more than it really does."], "caution": "Some of these results are doubtful; see the notes after them.", "structure": {"cell": {"a": 4.504, "c": 8.801}, "sites": [["Fe", "2a", 0, 0, 0], ["V", "2a", 0, 0, 0.3315], ["V", "2a", 0, 0, 0.6578], ["O", "4c", 0.1918, 0.1918, 0.5099], ["O", "4c", 0.206, 0.206, 0.829], ["O", "4c", 0.2081, 0.2081, 0.1737]], "relaxed_in": "r²SCAN+U (U = 2.5 eV on Fe and 1 eV on V)", "starting_structure": "a guess, made by putting other elements into another crystal's structure, and relaxing or resizing it with learned potentials"}, "values": {"neel_temperature_K": 151, "mean_field_temperature_K": 226, "curie_weiss_temperature_K": -26, "model_keeps_the_order": true, "magnon_bandwidth_meV": 134, "fastest_magnon_speed_km_per_s": 7.5, "mean_spins_with_what_they_induce_μB": {"Fe": 4.76, "V1": 0.93}, "chief_couplings": [{"pair": "Fe–V1", "distance_Å": 2.92, "neighbours": 1, "spins": "opposed", "J_meV": -16.0}, {"pair": "Fe–V1", "distance_Å": 3.51, "neighbours": 2, "spins": "opposed", "J_meV": -11.6}, {"pair": "Fe–V1", "distance_Å": 3.51, "neighbours": 2, "spins": "parallel", "J_meV": 8.9}, {"pair": "Fe–Fe", "distance_Å": 4.5, "neighbours": 4, "spins": "opposed", "J_meV": -1.8}, {"pair": "Fe–Fe", "distance_Å": 5.43, "neighbours": 4, "spins": "parallel", "J_meV": 1.7}, {"pair": "Fe–Fe", "distance_Å": 5.43, "neighbours": 4, "spins": "opposed", "J_meV": 1.1}, {"pair": "Fe–Fe", "distance_Å": 6.37, "neighbours": 2, "spins": "parallel", "J_meV": -2.0}, {"pair": "Fe–Fe", "distance_Å": 6.37, "neighbours": 2, "spins": "parallel", "J_meV": 1.7}, {"pair": "V1–V1", "distance_Å": 4.5, "neighbours": 4, "spins": "opposed", "J_meV": 0.9}, {"pair": "V1–V1", "distance_Å": 6.37, "neighbours": 2, "spins": "parallel", "J_meV": 3.5}, {"pair": "V1–V1", "distance_Å": 6.37, "neighbours": 2, "spins": "parallel", "J_meV": 0.0}]}, "ground_state": {"method": "r²SCAN+U", "program": "dft", "energy_above_hull_meV_per_atom": 60, "magnetic_order": "antiferromagnetic"}, "notes_on_the_results": {"notes": ["In this calculation it is an insulator, with a gap of 0.44 eV. That is judged on a k-mesh, between whose points so narrow a gap may close.", "All of one atom's couplings add up to: Fe +61.8, V1 +54.9 meV. In such a sum each counts as positive where it favours this order. The model fades them out between 7 and 14 Å, and each sum is of the faded ones, though the chief couplings are given whole. In the model, parallel spins lie 36 meV per spin above this order, with the structure held.", "In the model this order is stable against every small turn, so no spiral, canting or other order lies lower.", "The response is on a k-mesh of 72 points, with a smearing of 0.05 eV.", "With the same couplings, quantum spins that all had one S would have mean-field and Curie–Weiss temperatures (S + 1)/S times as large as these classical ones. But the model's moments differ in size, and if the real spins do too, no such factor holds.", "For Cr, Mn, Fe and Ni, r²SCAN's couplings are usually too strong (judging by Alaei et al., arXiv:2504.15764). Classical spins order too low, which partly hides that in the temperature.", "The remaining notes are on the crystal's structure and ground state.", "The crystal's relaxation began in space group P4_2/mnm with 18 atoms in the primitive cell, and didn't keep that symmetry.", "Another structure of this formula, one from the Materials Project in space group C2/c, lies 44 meV per atom below the crystal."]}, "run_times": {"this_property": ["r²SCAN single point (36 atoms, 75 k-points, spin-polarised, light settings): 45 s on 16 vCPUs (Intel Xeon).", "r²SCAN single point with exchange couplings (36 atoms, 72 k-points, spin-polarised): 13 min on 16 vCPUs (Intel Xeon).", "UppASD, classical Heisenberg Monte Carlo temperature scan with the model's ground state and spin waves (8 spins and 1,076 couplings per cell, supercells of some thousands of spins): 2.5 min on 2 vCPUs (AMD EPYC).", "Together these used 3.8 vCPU-hours."]}}